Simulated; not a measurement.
{"subject": "A step of wet etching: the In–N bond of InF₂(H₂O)–NHIn(OH)₂(H₂O), attacked in water by HF₂⁻, with 3 further water molecules", "context": "The cluster is a free molecule that stands for one site of InN, with no lattice to hold it. A metal starts with at most four neighbours here, fewer than it has in many solids, and so may react far more easily than its film. Its levels include its uptake of water, which is taken to be fast, so they aren't like for like with a nonmetal's. It can take up only the case's own few waters, which it shares with any second metal, so it may still have too few. The etchant is met in buffered and dilute HF. Clusters and etchants are crossed systematically, so this needn't be a workable etch, and one step's rate isn't a film's etch rate.", "cluster_smiles": "[OH][In]([OH])(<-[OH2])[NH:2][In:1](<-[OH2])([F])[F]", "etchant_smiles": "[F-:3].F", "numbered_atoms": "1 is the centre, 2 leaves it, and 3 or an atom like it attacks. Protons on N, O, S and halogens are free to move, so the names are of the starting forms.", "total_charge": -1, "method": {"search": "A learned potential (OrbMol-v2), with a correction for the solvent that we fitted to DFT, searched at random for the complexes, intermediates and saddles, with protons passing directly or by way of the other molecules. It kept only paths on which the named etchant breaks the named bond, though a water may bind the centre too, and which leave the cluster's other bonds whole. So an attack by another of the molecules, on another bond or on a capping group may be faster. It also left out structures with a further bridge to a metal, which can be much lower. Most of that search ran on a quicker network that we taught to copy the potential, which then refined the lowest. A second search tried more of the waters on each metal, and other ways of sharing them and their protons, at the minima and saddles of the likelier paths, and a third did so again at those that then seemed to decide the barrier. DFT converged those that seemed clearly lower, and ωB97M-V chose among them. B3LYP-D4 binds each of a metal's ligands about 10 kJ/mol more weakly than ωB97M-V. That, and its liking for H₃O⁺, were then allowed for in choosing those forms, the paths and the side wells. All structures are closed shells, so no path by way of radicals, or of the solid's own electrons and holes, was searched.", "structures_and_vibrations": "B3LYP-D4 in PySCF, in a C-PCM continuum of water with SMD's radii (but at least 2 Å for metals), then converged the lowest candidates, followed each saddle downhill to both its ends by relaxations in short steps, and gave the vibrations, by differences of its forces. Its basis is def2-SVP on H to F, and def2-TZVP on heavier atoms without the main groups' f functions, with diffuse functions on N, chalcogens and halogens. Every structure, vibration and energy here is from DFT or beyond. ", "energies": "Final energies are single points by PySCF, in the def2-TZVPD basis with density fitting, in SMD's continuum of water at 25 °C, with SMD18's radii for Br and I and at least 2 Å for each metal. Elements past Kr have def2's scalar-relativistic core potentials, and there is no other relativity, no spin–orbit coupling and no counterpoise correction. The second continuum is C-PCM, with 1.2 times the van der Waals radii (1.32 Å for H, and at least 2.4 Å for metals) and no surface tensions. The values in a vacuum are on the same structures. There most ions with two or more negative charges don't bind their last electrons, which only the basis holds in. CCSD(T) is a composite estimate of its basis limit in a vacuum, with ωB97M-V's solvation energy added: Hartree–Fock in quadruple zeta, MP2's correlation extrapolated from triple and quadruple zeta (both by PySCF), and Psi4's DLPNO-CCSD(T) less its local MP2 in triple zeta, with its normal cut-offs, but for a tight one on pairs and looser ones on triples. The bases are jun-cc-pV(n+d)Z for H, B to F and Al to Cl, cc-pwCVnZ for the d block, and aug-cc-pwCVnZ less its highest diffuse shell for the heavier p block, with core potentials from Cu on. The d block's outer cores and the heavier p block's d shells are correlated, and other cores are frozen. On 14 small reactions of ours, the local approximation was 0.014 eV (0.6% of their mean size) from canonical CCSD(T) on average, and at most 0.04 eV (3%), and bound every complex a little too weakly.", "charges_and_bond_orders": "Charges, Wiberg's bond orders (both in intrinsic atomic orbitals) and frontier levels are ωB97M-V's in SMD. Atoms are numbered by their lines in that point's own structure, and angles are in degrees.", "free_energies": "A free energy adds to each method's energy the zero-point and thermal terms of a rigid rotor and harmonic oscillator, with Grimme's free-rotor entropy for soft modes, at 1 mol/L. Each state is the lowest arrangement that was found for it, with no symmetry number or entropy of conformers, so values are for one bond. Changes of conformer and of hydrogen bonds, the moves of protons away from an intermediate's centre or within the reactants' and products' complexes, and a metal's uptake of water are all taken to be fast.", "barriers_and_rates": "The barrier is the largest rise in free energy along the path, from the separate reactants, their complex, or any intermediate that is reached before that rise's top. B3LYP-D4, with estimated thermal terms, judges which minima off the path are so reached. But where such a minimum seemed deep enough to raise the barrier, and its way in lay within about 30 kJ/mol of that top, ωB97M-V at 25 °C settles it for all methods. Every method's barrier is along the path that is lowest by ωB97M-V, which needn't be its own lowest. Rates are Eyring's, with no tunnelling or recrossing. The continuum is that of pure water at 25 °C at every temperature, which is a rough stand-in for a hot or concentrated bath, and its own entropy is counted in the energy. Bringing molecules together costs a gas's entropy here, so a barrier from the separate reactants probably grows too fast with temperature, by roughly 15 kJ/mol in 100 K, and these rates give no reliable activation energy."}, "known_errors": "These calculations missed their check against measurements, in every method. On 31 measured rates of molecules in water, ωB97M-V's barriers are 13 kJ/mol (17%) off on average, which is over a hundredfold in rate. It orders 49 of 53 clearly different pairs of molecules' rates rightly, but its differences are about as far off as the measured ones are large. Against 19 etch rates of Si, Ge and their compounds, each taken as one site's barrier, it's 27 kJ/mol (30%) off, and orders only 16 of 21 clear pairs rightly, so it doesn't predict selectivities. Its 22 activation energies are 30 kJ/mol (51%) too low on average. No molecule tested an oxidation, fluoride's attack on Si, or any bond of Si or Ge but Si–O, and nothing tested HfO₂, ZrO₂, a low-k film or any III–V compound but AlN. For metals, ωB97M-V's barriers are 15 kJ/mol (29%) too low on average for eight exchanges on dissolved Al and Ga. Against nine etch rates of metals' oxides they are 44 (54%) too low, and order only 8 of 14 clear pairs rightly. In our own tests, three new searches in place of the one, with an earlier and less thorough way of following them up, moved 102 barriers by 4 kJ/mol (6%) on average, 13 of them by over 10, and by at most 26. Converging and vibrating the structures again in a triple-zeta basis on every atom moved 21 smaller cases' barriers by 1.2 kJ/mol (1.4%) on average, and by at most 4. The forces leave out the grid's response. Adding it, on a finer grid, moved 34 structures' free energies by 0.3 kJ/mol on average (0.4% of a typical barrier), and by at most 3.", "separate_reactants": {"about": "The zero of every level is the cluster alone at 1 mol/L, and the etchant together with its waters at 1 mol/L, each in the continuum. The cluster's form has NH₂(In)(In) and OH(In) in place of the named form's NH(In)(In) and OH₂(In), since none was found that is clearly lower by ωB97M-V. Its metal has taken up no more water there, so the other levels include any that it then binds. The etchant's waters are arranged as in a further search, for forms with fewer hydrogen bonds, whose softer vibrations lower the free energy. ", "cluster": {"centre": "In6", "centre's_charge": 1.72, "centre's_neighbours": [{"atoms": "In6–N5", "group": "NH₂(In), which leaves", "length_ang": 2.15, "bond_order": 0.51, "charge": -1.01, "hydrogen_bonds_accepted": 0}, {"atoms": "In6–O7", "group": "OH", "length_ang": 2.069, "bond_order": 0.52, "charge": -0.91, "hydrogen_bonds_accepted": 1, "angle_from_the_leaving_atom": 108}, {"atoms": "In6–F8", "group": "F", "length_ang": 2.031, "bond_order": 0.48, "charge": -0.7, "hydrogen_bonds_accepted": 0, "angle_from_the_leaving_atom": 112}, {"atoms": "In6–F9", "group": "F", "length_ang": 2.032, "bond_order": 0.48, "charge": -0.7, "hydrogen_bonds_accepted": 0, "angle_from_the_leaving_atom": 111}], "highest_filled_eV": -10.791, "lowest_empty_eV": -0.163, "imaginary_modes_counted_as_real_per_cm": ["11i"]}, "etchant_with_its_waters": {"molecules": "HF₂⁻ + 3 H₂O", "highest_filled_eV": -11.33, "imaginary_modes_counted_as_real_per_cm": ["52i"]}}, "mechanism": "binding first: the metal takes a new group, beside its waters or in place of one, and the bond breaks afterwards", "lowest_path_found": [{"point": "the reactants' complex", "molecules": "In₂H₁₄NO₇F₂⁺ + 2 F⁻", "free_energy_at_25_C_kJ_per_mol": {"ωB97M-V": -53.9, "PBE0-D3(BJ)": -41.6, "r²SCAN-D4": -72.6, "LC-ωPBE-D3(BJ)": -42.1, "ωB97M-V in C-PCM": -85.1}, "energy_without_thermal_terms_by_ωB97M-V_kJ_per_mol": -159.2, "centre": "In6", "centre's_charge": 1.6, "centre's_neighbours": [{"atoms": "In6–N5", "group": "NH₂(In), which leaves", "length_ang": 2.203, "bond_order": 0.43, "charge": -1.01, "hydrogen_bonds_accepted": 0}, {"atoms": "In6–O7", "group": "OH₂", "length_ang": 2.264, "bond_order": 0.29, "charge": -0.78, "hydrogen_bonds_accepted": 0, "angle_from_the_leaving_atom": 94}, {"atoms": "In6–F8", "group": "F", "length_ang": 2.075, "bond_order": 0.43, "charge": -0.73, "hydrogen_bonds_accepted": 0, "angle_from_the_leaving_atom": 177}, {"atoms": "In6–F9", "group": "F", "length_ang": 2.091, "bond_order": 0.41, "charge": -0.74, "hydrogen_bonds_accepted": 0, "angle_from_the_leaving_atom": 91}, {"atoms": "In6–O12", "group": "OH₂", "length_ang": 2.304, "bond_order": 0.27, "charge": -0.76, "hydrogen_bonds_accepted": 0, "angle_from_the_leaving_atom": 87}, {"atoms": "In6–O13", "group": "OH₂", "length_ang": 2.242, "bond_order": 0.3, "charge": -0.76, "hydrogen_bonds_accepted": 0, "angle_from_the_leaving_atom": 94}]}, {"point": "saddle 1", "what": "Between the two ends of its descents, In6–F10 forms and In6–O12 breaks.", "unstable_mode_per_cm": "85i", "that_mode_mostly_changes": ["In6–F10"], "free_energy_at_25_C_kJ_per_mol": {"ωB97M-V": -29.9, "PBE0-D3(BJ)": -8.2, "r²SCAN-D4": -47.3, "LC-ωPBE-D3(BJ)": -11.1, "ωB97M-V in C-PCM": -64.2}, "energy_without_thermal_terms_by_ωB97M-V_kJ_per_mol": -133.5, "centre": "In6", "centre's_charge": 1.58, "centre's_neighbours": [{"atoms": "In6–N5", "group": "NH₂(In), which leaves", "length_ang": 2.183, "bond_order": 0.45, "charge": -1.01, "hydrogen_bonds_accepted": 0}, {"atoms": "In6–O7", "group": "OH₂", "length_ang": 2.304, "bond_order": 0.26, "charge": -0.77, "hydrogen_bonds_accepted": 0, "angle_from_the_leaving_atom": 99}, {"atoms": "In6–F8", "group": "F", "length_ang": 2.061, "bond_order": 0.45, "charge": -0.72, "hydrogen_bonds_accepted": 0, "angle_from_the_leaving_atom": 168}, {"atoms": "In6–F9", "group": "F", "length_ang": 2.117, "bond_order": 0.38, "charge": -0.75, "hydrogen_bonds_accepted": 0, "angle_from_the_leaving_atom": 93}, {"atoms": "In6–F10", "group": "F", "length_ang": 2.488, "bond_order": 0.17, "charge": -0.69, "hydrogen_bonds_accepted": 2, "angle_from_the_leaving_atom": 82}, {"atoms": "In6–O12", "group": "OH₂", "length_ang": 2.455, "bond_order": 0.19, "charge": -0.76, "hydrogen_bonds_accepted": 0, "angle_from_the_leaving_atom": 86}, {"atoms": "In6–O13", "group": "OH₂", "length_ang": 2.311, "bond_order": 0.26, "charge": -0.76, "hydrogen_bonds_accepted": 0, "angle_from_the_leaving_atom": 94}]}, {"point": "intermediate 1", "what": "an intermediate with the bond whole, and a new group other than water on the metal", "molecules": "In₂H₁₂NO₆F₃ + F⁻ + H₂O", "free_energy_at_25_C_kJ_per_mol": {"ωB97M-V": -70.9, "PBE0-D3(BJ)": -53.4, "r²SCAN-D4": -86.7, "LC-ωPBE-D3(BJ)": -54.5, "ωB97M-V in C-PCM": -104.5}, "energy_without_thermal_terms_by_ωB97M-V_kJ_per_mol": -175.9, "centre": "In6", "centre's_charge": 1.59, "centre's_neighbours": [{"atoms": "In6–N5", "group": "NH₂(In), which leaves", "length_ang": 2.21, "bond_order": 0.42, "charge": -1.01, "hydrogen_bonds_accepted": 0}, {"atoms": "In6–O7", "group": "OH₂", "length_ang": 2.282, "bond_order": 0.28, "charge": -0.78, "hydrogen_bonds_accepted": 0, "angle_from_the_leaving_atom": 92}, {"atoms": "In6–F8", "group": "F", "length_ang": 2.085, "bond_order": 0.42, "charge": -0.73, "hydrogen_bonds_accepted": 0, "angle_from_the_leaving_atom": 94}, {"atoms": "In6–F9", "group": "F", "length_ang": 2.129, "bond_order": 0.35, "charge": -0.68, "hydrogen_bonds_accepted": 1, "angle_from_the_leaving_atom": 90}, {"atoms": "In6–F10", "group": "F", "length_ang": 2.105, "bond_order": 0.39, "charge": -0.68, "hydrogen_bonds_accepted": 1, "angle_from_the_leaving_atom": 176}, {"atoms": "In6–O13", "group": "OH₂", "length_ang": 2.294, "bond_order": 0.27, "charge": -0.77, "hydrogen_bonds_accepted": 0, "angle_from_the_leaving_atom": 88}]}, {"point": "saddle 2", "what": "Between the two ends of its descents, In6–N5 breaks and H25 moves from O13 to N5.", "unstable_mode_per_cm": "152i", "that_mode_mostly_changes": ["N5–H25", "N5–In6"], "free_energy_at_25_C_kJ_per_mol": {"ωB97M-V": 1.5, "PBE0-D3(BJ)": 12.4, "r²SCAN-D4": -18.2, "LC-ωPBE-D3(BJ)": 16.4, "ωB97M-V in C-PCM": -34.3}, "energy_without_thermal_terms_by_ωB97M-V_kJ_per_mol": -98.6, "centre": "In6", "centre's_charge": 1.63, "centre's_neighbours": [{"atoms": "In6–N5", "group": "NH₂(In), which leaves", "length_ang": 2.938, "bond_order": 0.11, "charge": -1.03, "hydrogen_bonds_accepted": 1}, {"atoms": "In6–O7", "group": "OH", "length_ang": 2.095, "bond_order": 0.49, "charge": -0.92, "hydrogen_bonds_accepted": 1, "angle_from_the_leaving_atom": 81}, {"atoms": "In6–F8", "group": "F", "length_ang": 2.061, "bond_order": 0.45, "charge": -0.72, "hydrogen_bonds_accepted": 0, "angle_from_the_leaving_atom": 165}, {"atoms": "In6–F9", "group": "F", "length_ang": 2.12, "bond_order": 0.35, "charge": -0.67, "hydrogen_bonds_accepted": 1, "angle_from_the_leaving_atom": 94}, {"atoms": "In6–F10", "group": "F", "length_ang": 2.078, "bond_order": 0.42, "charge": -0.73, "hydrogen_bonds_accepted": 0, "angle_from_the_leaving_atom": 81}, {"atoms": "In6–O13", "group": "OH₂", "length_ang": 2.21, "bond_order": 0.31, "charge": -0.76, "hydrogen_bonds_accepted": 0, "angle_from_the_leaving_atom": 63}], "other_changing_bonds": [{"atoms": "N5–H25", "length_ang": 1.879, "bond_order": 0.08}]}, {"point": "the products' complex", "molecules": "InH₁₀NO₅ + InH₄O₂F₄⁻", "free_energy_at_25_C_kJ_per_mol": {"ωB97M-V": -84.6, "PBE0-D3(BJ)": -57.8, "r²SCAN-D4": -102.9, "LC-ωPBE-D3(BJ)": -69.3, "ωB97M-V in C-PCM": -126.5}, "energy_without_thermal_terms_by_ωB97M-V_kJ_per_mol": -169.5, "centre": "In6", "centre's_charge": 1.63, "centre's_neighbours": [{"atoms": "In6–N5", "group": "NH₃(In), which leaves", "length_ang": 6.475, "bond_order": 0, "charge": -0.81, "hydrogen_bonds_accepted": 0}, {"atoms": "In6–O7", "group": "OH₂", "length_ang": 2.243, "bond_order": 0.29, "charge": -0.77, "hydrogen_bonds_accepted": 0}, {"atoms": "In6–F8", "group": "F", "length_ang": 2.127, "bond_order": 0.34, "charge": -0.68, "hydrogen_bonds_accepted": 1}, {"atoms": "In6–F9", "group": "F", "length_ang": 2.086, "bond_order": 0.41, "charge": -0.74, "hydrogen_bonds_accepted": 0}, {"atoms": "In6–F10", "group": "F", "length_ang": 2.085, "bond_order": 0.41, "charge": -0.74, "hydrogen_bonds_accepted": 0}, {"atoms": "In6–F11", "group": "F", "length_ang": 2.086, "bond_order": 0.41, "charge": -0.75, "hydrogen_bonds_accepted": 0}, {"atoms": "In6–O12", "group": "OH₂", "length_ang": 2.235, "bond_order": 0.3, "charge": -0.77, "hydrogen_bonds_accepted": 0}]}], "barrier": {"at_25_C_kJ_per_mol": {"ωB97M-V": 74.5, "PBE0-D3(BJ)": 66.9, "r²SCAN-D4": 68.6, "LC-ωPBE-D3(BJ)": 74.2, "ωB97M-V in C-PCM": 74.4}, "range_over_the_methods_kJ_per_mol": 7.6, "that_range_as_percent_of_ωB97M-V's_barrier": 10, "by_ωB97M-V_it_runs": "from intermediate 2, a side well that is reached more easily than that top, to saddle 2", "its_parts_by_ωB97M-V_kJ_per_mol": {"energy_in_a_vacuum": 0.8, "the_continuum": 73.9, "zero_point_energy": -3.6, "thermal_enthalpy": -3.4, "minus_T_times_entropy": 6.8}, "the_same_rise_by_the_structures'_B3LYP-D4_kJ_per_mol": 74.1}, "rates": [{"celsius": 25, "barrier_by_ωB97M-V_kJ_per_mol": 74.5, "log10_of_the_rate_per_second_with_1_mol_per_L_of_etchant": {"ωB97M-V": -0.3, "PBE0-D3(BJ)": 1.1, "r²SCAN-D4": 0.8, "LC-ωPBE-D3(BJ)": -0.2, "ωB97M-V in C-PCM": -0.2}}, {"celsius": 80, "barrier_by_ωB97M-V_kJ_per_mol": 75.8, "log10_of_the_rate_per_second_with_1_mol_per_L_of_etchant": {"ωB97M-V": 1.7, "PBE0-D3(BJ)": 2.8, "r²SCAN-D4": 2.6, "LC-ωPBE-D3(BJ)": 1.7, "ωB97M-V in C-PCM": 1.7}}], "another_path": {"mechanism": "binding first: the metal takes a new group, beside its waters or in place of one, and the bond breaks afterwards", "points": ["the reactants' complex", "saddle 1", "intermediate 1", {"point": "saddle 3", "what": "Between the two ends of its descents, In6–F11 forms.", "unstable_mode_per_cm": "53i", "that_mode_mostly_changes": ["In6–F11"], "free_energy_at_25_C_kJ_per_mol": {"ωB97M-V": -32.9, "PBE0-D3(BJ)": -22.7, "r²SCAN-D4": -49.6, "LC-ωPBE-D3(BJ)": -22.1, "ωB97M-V in C-PCM": -62.0}, "energy_without_thermal_terms_by_ωB97M-V_kJ_per_mol": -133.2, "centre": "In6", "centre's_charge": 1.63, "centre's_neighbours": [{"atoms": "In6–N5", "group": "NH₂(In), which leaves", "length_ang": 2.164, "bond_order": 0.48, "charge": -1.01, "hydrogen_bonds_accepted": 0}, {"atoms": "In6–O7", "group": "OH₂", "length_ang": 2.241, "bond_order": 0.31, "charge": -0.77, "hydrogen_bonds_accepted": 0, "angle_from_the_leaving_atom": 97}, {"atoms": "In6–F8", "group": "F", "length_ang": 2.069, "bond_order": 0.43, "charge": -0.69, "hydrogen_bonds_accepted": 1, "angle_from_the_leaving_atom": 141}, {"atoms": "In6–F9", "group": "F", "length_ang": 2.081, "bond_order": 0.4, "charge": -0.67, "hydrogen_bonds_accepted": 1, "angle_from_the_leaving_atom": 110}, {"atoms": "In6–F10", "group": "F", "length_ang": 2.086, "bond_order": 0.43, "charge": -0.73, "hydrogen_bonds_accepted": 0, "angle_from_the_leaving_atom": 92}, {"atoms": "In6–F11", "group": "F", "length_ang": 3.263, "bond_order": 0.06, "charge": -0.7, "hydrogen_bonds_accepted": 2, "angle_from_the_leaving_atom": 65}]}, {"point": "intermediate 2", "what": "an intermediate with the bond whole, and a new group other than water on the metal", "molecules": "In₂H₁₀NO₅F₄⁻ + 2 H₂O", "free_energy_at_25_C_kJ_per_mol": {"ωB97M-V": -73.0, "PBE0-D3(BJ)": -54.5, "r²SCAN-D4": -85.8, "LC-ωPBE-D3(BJ)": -57.9, "ωB97M-V in C-PCM": -108.6}, "energy_without_thermal_terms_by_ωB97M-V_kJ_per_mol": -173.3, "centre": "In6", "centre's_charge": 1.6, "centre's_neighbours": [{"atoms": "In6–N5", "group": "NH₂(In), which leaves", "length_ang": 2.22, "bond_order": 0.41, "charge": -1.01, "hydrogen_bonds_accepted": 0}, {"atoms": "In6–O7", "group": "OH₂", "length_ang": 2.301, "bond_order": 0.26, "charge": -0.76, "hydrogen_bonds_accepted": 0, "angle_from_the_leaving_atom": 96}, {"atoms": "In6–F8", "group": "F", "length_ang": 2.082, "bond_order": 0.42, "charge": -0.73, "hydrogen_bonds_accepted": 0, "angle_from_the_leaving_atom": 178}, {"atoms": "In6–F9", "group": "F", "length_ang": 2.149, "bond_order": 0.33, "charge": -0.69, "hydrogen_bonds_accepted": 1, "angle_from_the_leaving_atom": 87}, {"atoms": "In6–F10", "group": "F", "length_ang": 2.1, "bond_order": 0.41, "charge": -0.75, "hydrogen_bonds_accepted": 0, "angle_from_the_leaving_atom": 92}, {"atoms": "In6–F11", "group": "F", "length_ang": 2.135, "bond_order": 0.34, "charge": -0.69, "hydrogen_bonds_accepted": 1, "angle_from_the_leaving_atom": 89}]}, {"point": "saddle 4", "what": "Between the two ends of its descents, In6–N5 breaks.", "unstable_mode_per_cm": "121i", "that_mode_mostly_changes": ["N5–In6"], "free_energy_at_25_C_kJ_per_mol": {"ωB97M-V": 1.7, "PBE0-D3(BJ)": 18.2, "r²SCAN-D4": -14.2, "LC-ωPBE-D3(BJ)": 19.1, "ωB97M-V in C-PCM": -25.6}, "energy_without_thermal_terms_by_ωB97M-V_kJ_per_mol": -91.6, "centre": "In6", "centre's_charge": 1.66, "centre's_neighbours": [{"atoms": "In6–N5", "group": "NH₂(In), which leaves", "length_ang": 3.145, "bond_order": 0.09, "charge": -1.03, "hydrogen_bonds_accepted": 1}, {"atoms": "In6–O7", "group": "OH₂", "length_ang": 2.204, "bond_order": 0.33, "charge": -0.76, "hydrogen_bonds_accepted": 0, "angle_from_the_leaving_atom": 93}, {"atoms": "In6–F8", "group": "F", "length_ang": 2.053, "bond_order": 0.45, "charge": -0.72, "hydrogen_bonds_accepted": 0, "angle_from_the_leaving_atom": 174}, {"atoms": "In6–F9", "group": "F", "length_ang": 2.069, "bond_order": 0.4, "charge": -0.66, "hydrogen_bonds_accepted": 1, "angle_from_the_leaving_atom": 67}, {"atoms": "In6–F10", "group": "F", "length_ang": 2.072, "bond_order": 0.42, "charge": -0.68, "hydrogen_bonds_accepted": 1, "angle_from_the_leaving_atom": 86}, {"atoms": "In6–F11", "group": "F", "length_ang": 2.074, "bond_order": 0.4, "charge": -0.66, "hydrogen_bonds_accepted": 1, "angle_from_the_leaving_atom": 80}]}, "the products' complex"], "barrier_at_25_C_kJ_per_mol": {"ωB97M-V": 74.7, "PBE0-D3(BJ)": 72.8, "r²SCAN-D4": 72.6, "LC-ωPBE-D3(BJ)": 76.9, "ωB97M-V in C-PCM": 83.0}}, "net_reaction": {"about": "That bond's reaction with the neutral reagent, between separate molecules in the continuum with no explicit water, each at 1 mol/L but for water, which is pure. The form of [OH][In]([OH])(<-[OH2])[NH][In](<-[OH2])([F])[F] that is used has NH₂(In)(In) and OH(In) in place of the named form's NH(In)(In) and OH₂(In), since none was found that is clearly lower by ωB97M-V. The form of [NH2][In]([OH])([OH])<-[OH2] that is used has NH₃(In) and OH(In) in place of the named form's NH₂(In) and OH₂(In), since none was found that is clearly lower by ωB97M-V. Against eight measured equilibria, ωB97M-V's net reactions are 28 kJ/mol (109%) too favourable for the four in which HF replaces a borate's OH, and 6 (47%) off on average for the rest. Against the NBS tables (Wagman et al., J. Phys. Chem. Ref. Data 11, Suppl. 2, 1982), ωB97M-V in SMD hydrates a lone HF 14 kJ/mol (43%) too weakly, and a water 4 kJ/mol (16%) too strongly, which by itself makes the side with HF too high.", "smiles": "F + [OH][In]([OH])(<-[OH2])[NH][In](<-[OH2])([F])[F] >> [NH2][In]([OH])([OH])<-[OH2] + [OH2]->[In]([F])([F])[F]", "free_energy_at_25_C_kJ_per_mol": {"ωB97M-V": -22.2, "PBE0-D3(BJ)": -13.8, "r²SCAN-D4": -21.6, "LC-ωPBE-D3(BJ)": -21.9, "CCSD(T)": -20.2, "ωB97M-V in C-PCM": -13.7}, "energy_without_thermal_terms_by_ωB97M-V_kJ_per_mol": -3.7}, "starts_in_the_search": 10598, "series": ["MF₂(H₂O)–NHM(OH)₂(H₂O), in which what changes is the element M", "InF₂(H₂O)–NHIn(OH)₂(H₂O) with each etchant"], "structures_ang": {"the separate cluster": ["O 0.804 2.927 0.760", "In -0.358 1.436 -0.021", "O -2.125 1.765 -0.997", "O 0.964 0.552 -1.537", "N -0.626 -0.215 1.356", "In 0.046 -2.155 0.717", "O 1.174 -1.918 -1.001", "F -1.500 -3.438 0.417", "F 1.169 -3.042 2.159", "H 0.488 3.785 0.436", "H -2.077 2.602 -1.483", "H -1.624 -0.281 1.587", "H 1.851 0.950 -1.537", "H -0.151 0.016 2.237", "H 0.877 -2.516 -1.705", "H 1.088 -0.467 -1.388"], "the reactants' complex": ["O 1.154 0.481 2.856", "In 1.105 -0.980 1.054", "O 1.977 -2.386 2.279", "O 1.155 -2.414 -0.729", "N -1.000 -0.565 0.849", "In -1.643 0.929 -0.636", "O 0.280 0.792 -1.823", "F -2.262 2.262 -2.100", "F -3.527 1.072 0.261", "F -0.065 -1.623 -2.795", "F 1.469 2.591 1.527", "O -2.323 -0.834 -1.955", "O -0.812 2.654 0.531", "O 2.170 0.414 -0.087", "H 1.910 0.319 3.442", "H 2.175 -3.182 1.763", "H 0.650 -2.124 -1.561", "H 0.832 -3.303 -0.511", "H -1.496 -1.432 0.623", "H -0.900 3.497 0.060", "H 0.247 -0.074 -2.312", "H 2.125 1.258 0.408", "H -1.490 -1.234 -2.365", "H -2.886 -0.557 -2.696", "H 0.140 2.630 0.916", "H 1.309 1.391 2.433", "H 1.072 0.692 -1.189", "H -1.366 -0.272 1.759"], "saddle 1": ["O 1.150 0.367 2.880", "In 1.169 -1.041 1.053", "O 1.973 -2.531 2.217", "O 0.992 -2.371 -0.816", "N -0.916 -0.577 0.740", "In -1.406 0.758 -0.916", "O 0.693 0.971 -1.843", "F -1.980 1.667 -2.674", "F -3.065 1.606 0.088", "F -0.733 -1.226 -2.259", "F 1.521 2.486 1.610", "O -3.123 -0.896 -1.502", "O -0.526 2.624 0.124", "O 2.361 0.338 0.023", "H 1.887 0.200 3.489", "H 2.035 -3.345 1.695", "H 1.824 -2.458 -1.308", "H 0.322 -1.956 -1.454", "H -1.441 -1.445 0.602", "H 0.296 2.556 0.718", "H 0.657 0.200 -2.437", "H 2.305 1.172 0.536", "H -2.417 -1.351 -2.021", "H -3.753 -0.551 -2.154", "H -1.248 2.933 0.695", "H 1.315 1.289 2.472", "H 1.407 0.735 -1.148", "H -1.300 -0.156 1.590"], "intermediate 1": ["O 1.855 -0.193 3.931", "In 1.203 0.035 1.999", "O 2.821 -1.406 1.143", "O 2.113 1.489 0.799", "N -0.145 -1.273 0.948", "In -0.129 -1.068 -1.253", "O 0.366 1.157 -1.134", "F -0.778 -3.022 -1.579", "F 1.949 -1.530 -1.284", "F -0.152 -0.745 -3.333", "F -1.777 1.859 0.206", "O -2.560 0.221 -3.776", "O -2.286 -0.300 -1.098", "O -0.610 1.393 2.397", "H 1.223 0.223 4.538", "H 2.602 -1.492 0.168", "H 1.115 1.331 -0.478", "H 1.949 2.373 1.162", "H 0.083 -2.246 1.174", "H 3.718 -1.037 1.185", "H -0.424 1.573 -0.692", "H -1.099 1.612 1.529", "H -1.645 -0.160 -3.770", "H -3.098 -0.411 -4.275", "H -2.233 0.556 -0.577", "H -2.588 -0.057 -2.008", "H -0.372 2.244 2.795", "H -1.101 -1.127 1.283"], "saddle 2": ["O 0.787 1.299 -3.508", "In 0.503 0.398 -1.687", "O -0.356 1.862 -0.285", "O 2.529 1.029 -0.863", "N 0.619 -1.475 -0.761", "In 1.080 -0.962 2.096", "O 2.883 -0.202 1.347", "F 0.985 -0.926 4.154", "F 0.329 1.018 2.011", "F 1.664 -2.956 2.035", "F -2.872 1.437 -0.524", "O -2.938 0.073 1.671", "O -0.943 -1.648 1.527", "O -1.709 0.034 -2.289", "H 1.722 1.535 -3.605", "H -0.096 1.582 0.646", "H 2.706 0.559 0.039", "H 2.605 1.982 -0.699", "H 0.091 -2.162 -1.307", "H -1.359 1.804 -0.321", "H 3.518 -0.921 1.215", "H -2.291 0.562 -1.653", "H -2.969 0.596 0.818", "H -3.785 -0.394 1.720", "H -0.689 -1.699 0.570", "H -1.691 -0.976 1.594", "H -1.906 0.370 -3.178", "H 1.584 -1.817 -0.762"], "the products' complex": ["O 1.972 1.248 -2.337", "In 0.219 0.757 -1.279", "O 0.838 -1.437 -1.070", "O -1.656 0.360 -0.349", "N -0.701 0.188 -3.308", "In -0.274 -1.807 2.837", "O 1.449 -0.518 2.204", "F -0.320 -2.593 0.862", "F 1.134 -3.222 3.439", "F -1.908 -2.999 3.344", "F -0.282 -0.805 4.667", "O -1.653 -0.211 2.099", "O -0.627 2.926 -1.740", "O 0.930 1.385 0.644", "H 2.632 1.586 -1.713", "H 0.400 -1.901 -0.288", "H -1.638 0.017 1.075", "H -2.169 -0.307 -0.827", "H -1.012 -0.787 -3.325", "H 1.795 -1.540 -0.946", "H 2.143 -1.043 1.776", "H 1.737 1.910 0.541", "H -1.523 0.628 2.568", "H -1.513 0.767 -3.537", "H -0.024 0.302 -4.067", "H 0.073 3.600 -1.753", "H -1.254 3.225 -1.060", "H 1.233 0.270 1.544"], "saddle 3": ["O 0.088 3.365 1.928", "In 0.144 1.569 0.926", "O 0.875 2.743 -0.910", "O -0.683 0.353 2.652", "N -1.427 0.738 -0.310", "In -1.060 -1.095 -1.402", "O 0.827 -1.673 -0.342", "F -1.431 -3.128 -1.311", "F 0.127 -0.690 -3.062", "F -2.827 -0.883 -2.490", "F -1.985 -1.485 1.703", "O 2.011 1.075 -2.619", "O 1.842 0.346 0.907", "O -0.476 -3.524 1.227", "H -0.257 3.219 2.821", "H 1.338 2.136 -1.564", "H 0.016 -0.011 3.217", "H -1.229 -0.459 2.285", "H -1.741 1.435 -0.992", "H 2.735 0.606 -2.175", "H 1.284 -0.902 0.148", "H 1.327 0.379 -2.803", "H 1.515 3.438 -0.687", "H -2.236 0.541 0.286", "H 2.543 0.753 0.375", "H 0.581 -2.344 0.341", "H -1.066 -2.768 1.510", "H -0.837 -3.731 0.341"], "intermediate 2": ["O 0.529 3.213 1.376", "In 0.243 1.372 0.510", "O 2.416 1.424 -0.257", "O -1.932 1.099 1.206", "N -0.400 0.878 -1.471", "In -1.238 -1.150 -1.805", "O -0.268 -2.109 0.048", "F -2.031 -3.062 -2.032", "F -2.864 -0.576 -0.522", "F -2.194 -0.525 -3.567", "F 0.577 -1.697 -2.786", "O 2.756 -0.759 -1.717", "O 0.699 -0.331 1.668", "O -1.296 -0.371 3.439", "H -0.284 3.485 1.826", "H 2.587 0.604 -0.813", "H -1.892 0.634 2.078", "H -2.368 0.452 0.575", "H 0.372 1.021 -2.127", "H 3.385 -0.641 -2.444", "H 0.138 -1.465 0.720", "H 1.923 -1.109 -2.142", "H 3.069 1.405 0.460", "H -1.129 1.539 -1.754", "H 1.651 -0.418 1.826", "H -0.911 -2.642 0.542", "H -1.096 0.140 4.237", "H -0.441 -0.411 2.928"], "saddle 4": ["O 0.664 2.855 2.375", "In 0.473 1.274 1.060", "O 2.633 1.517 0.150", "O -1.529 0.700 2.103", "N -0.532 1.264 -0.782", "In -1.263 -1.788 -0.988", "O 0.311 -2.379 0.436", "F -1.633 -3.779 -1.324", "F 0.287 -1.226 -2.238", "F -2.710 -1.193 -2.347", "F -2.432 -1.256 0.641", "O 2.749 -0.629 -1.445", "O 1.221 -0.533 1.846", "O -3.318 1.238 -1.331", "H 1.525 3.281 2.245", "H 2.716 2.314 -0.397", "H -1.422 0.392 3.017", "H -1.920 -0.066 1.598", "H 0.083 0.882 -1.505", "H 1.831 -0.876 -1.721", "H 0.712 -1.607 1.038", "H 3.062 -1.382 -0.922", "H 2.727 0.744 -0.479", "H -0.676 2.242 -1.053", "H 2.189 -0.547 1.804", "H -0.017 -3.055 1.050", "H -3.363 0.371 -1.783", "H -2.366 1.242 -1.050"]}, "run_times": ["search by a learned potential (OrbMol-v2) plus a model of solvation (28 atoms): 624 s on 32 vCPUs (AMD EPYC).", "convergence of saddles, with the descents to their ends, by B3LYP-D4 in C-PCM water, in PySCF, 5 runs (28 atoms): 711 to 1,102 s each on 16 vCPUs (AMD EPYC, Intel Xeon).", "relaxation of the lowest candidates by B3LYP-D4 in C-PCM water, in PySCF, 6 runs (28 atoms): 336 to 681 s each on 16 vCPUs (AMD EPYC, Intel Xeon).", "search by a learned potential (OrbMol-v2) plus a model of solvation, 10 runs (11 to 28 atoms): 42 to 1,215 s each on 16 vCPUs (AMD EPYC, Intel Xeon).", "vibrations by B3LYP-D4 in C-PCM water, in PySCF, 8 runs (28 atoms): 813 to 1,077 s each on 32 vCPUs (AMD EPYC, Intel Xeon).", "def2-TZVPD single points in PySCF, in four functionals in SMD water, and in ωB97M-V also in C-PCM and a vacuum, 11 runs (28 atoms): 762 to 1,093 s each on 8 vCPUs (AMD EPYC, Intel Xeon).", "relaxation of the lowest candidates by B3LYP-D4 in C-PCM water, in PySCF (16 atoms): 458 s on 8 vCPUs (AMD EPYC).", "vibrations by B3LYP-D4 in C-PCM water, in PySCF (16 atoms): 270 s on 16 vCPUs (AMD EPYC).", "relaxation of the lowest candidates by B3LYP-D4 in C-PCM water, in PySCF, 7 runs (2 to 12 atoms): 12 to 146 s each on 4 vCPUs (AMD EPYC, Intel Xeon).", "vibrations by B3LYP-D4 in C-PCM water, in PySCF, 6 runs (2 to 12 atoms): 7 to 189 s each on 4 vCPUs (AMD EPYC, Intel Xeon).", "def2-TZVPD single points in PySCF, in four functionals in SMD water, and in ωB97M-V also in C-PCM and a vacuum, 6 runs (2 to 16 atoms): 11 to 333 s each on 4 vCPUs (AMD EPYC, Intel Xeon).", "search by a learned potential (OrbMol-v2) plus a model of solvation, 2 runs (2 to 7 atoms): 11 to 128 s each on 4 vCPUs (AMD EPYC)."]}